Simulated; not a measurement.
{"formula": "AlTaO4", "space_group": "C2/m", "property": "effective masses", "method": {"name": "r²SCAN without spin–orbit coupling or phonons, as the bare bands' conductivity masses, averaged over each edge's carriers at 300 K", "program": "The DFT code and BoltzTraP2 26.3.1"}, "notes": ["A carrier's mass is the harmonic mean over directions.", "The distance to the next band is the least at one k-point, among the states within 0.1 eV of the edge.", "Coordinates of k are in the reciprocal axes of the conventional cell.", "The remaining notes are on the crystal's structure and ground state.", "A real form can lie above another if it is made at high pressure or temperature. DFT can also misrank two forms, as r²SCAN puts rutile above anatase, and hcp Co above bcc.", "In a wide-gap oxide of Ti, V, Nb, Ta, Mo or W, the gap in r²SCAN is typically 0 to 15% below the measured edge of absorption, by our tests."], "caution": "Some of these results are doubtful; see the notes after them.", "structure": {"cell": {"a": 12.13, "b": 3.778, "c": 6.457, "beta": 107.69}, "sites": [["Al", "4i", 0.201, 0, 0.3208], ["Ta", "4i", 0.1057, 0, 0.7335], ["O", "4i", 0.0576, 0, 0.3646], ["O", "4i", 0.1414, 0, 0.0261], ["O", "4i", 0.2623, 0, 0.642], ["O", "4i", 0.3585, 0, 0.2975]], "relaxed_in": "r²SCAN", "starting_structure": "a measured one from the Crystallography Open Database"}, "values": {"electron_mass_mₑ": 1.4, "electron_masses_by_direction_mₑ": {"along b": 0.64, "at 29° from the normal to the ab plane": 1.9, "at 29° from a": 26}, "electron_density_of_states_mass_mₑ": 2.7, "effective_density_of_conduction_states_at_300_K_per_cm3": 1.1e+20, "conduction_bottom_at": "zone-boundary point k = (0, 0, 0.5)", "distance_to_the_next_conduction_band_eV": 0.36, "hole_mass_mₑ": 3.7, "hole_masses_by_direction_mₑ": {"along b": 2.9, "at 16° from the normal to the ab plane": 3.0, "at 16° from a": 7.3}, "hole_density_of_states_mass_mₑ": 5.5, "effective_density_of_valence_states_at_300_K_per_cm3": 3.3e+20, "valence_top_at": "near k = (0.99, 0.41, −0.49)", "distance_to_the_next_valence_band_eV": 0.08}, "ground_state": {"method": "r²SCAN", "program": "dft", "energy_above_hull_meV_per_atom": 7, "magnetic_order": "none"}, "notes_on_the_results": {"notes": ["The remaining notes are on the crystal's structure and ground state.", "The crystal lies 7 meV per atom above another structure of this formula, a measured one (COD 9004254) in space group Pbcn."], "on_the_method": {"known_error": "We have no test on bands as narrow as its holes', whose masses depend strongly on the functional, and whose real carriers often hop as small polarons, while in our tests the electrons' masses of 12 semiconductors were 8% off HSE06's."}}, "run_times": {"this_property": ["r²SCAN single point with band energies, 5 runs (12 atoms, 72 k-points): from 5 s (bands at 121 k-points) to 14 s (bands at 296 k-points) on 16 vCPUs, summing to 49 s.", "r²SCAN single point with band energies (12 atoms, 72 k-points, bands at 1 k-point): 8 s on 4 vCPUs (Intel Xeon).", "BoltzTraP2, band interpolation and Boltzmann transport (12 atoms, 5 bands, 635 irreducible k-points): 9 s on 4 vCPUs (AMD EPYC).", "Together these used 14 vCPU-minutes."]}}